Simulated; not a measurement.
{"formula": "Rb2KAg3Bi2", "space_group": "R-3m", "property": "Bader charges", "method": {"name": "r²SCAN+rVV10, with Bader's analysis of the density", "program": "our DFT code", "known_error": "In our tests on over 100 crystals, our DFT code's and VASP's mean charges of an element differed by 0.01 e in the median, and by about 0.3 e at most, in perchlorates, where our DFT code's match a calculation with all the electrons."}, "notes": ["A Bader charge is not an oxidation state: in a salt it's usually smaller, and in an alloy it also counts how the atoms share the space.", "Our own script averages the atoms' charges, and gives any maximum of the density on a bond between two like atoms of a non-metal or metalloid to those atoms.", "The values leave out spin–orbit coupling.", "The remaining notes are on the crystal's structure and ground state.", "The gap in r²SCAN+rVV10 is typically 20 to 30% too narrow, by our tests.", "With spin–orbit coupling a gap in r²SCAN+rVV10 is usually too narrow, so it needn't be nearer the real one than the gap without."], "values": {"mean_charges_e": {"Rb": 0.72, "K": 0.79, "Ag": -0.23, "Bi": -0.77}, "mean_basin_volumes_Å3": {"Rb": 28.3, "K": 26.3, "Ag": 28.7, "Bi": 48.4}}, "structure": {"cell": {"a": 6.319, "c": 23.05}, "sites": [["Rb", "6c", 0, 0, 0.4162], ["K", "3a", 0, 0, 0], ["Ag", "9d", 0.5, 0, 0.5], ["Bi", "6c", 0, 0, 0.2587]], "relaxed_in": "r²SCAN+rVV10", "starting_structure": "a calculated one from the Open Quantum Materials Database"}, "ground_state": {"method": "r²SCAN+rVV10", "program": "our DFT code", "energy_above_hull_meV_per_atom": 29, "magnetic_order": "none"}, "run_times": {"this_property": ["Our DFT code, r²SCAN+rVV10 single point with Bader charges (8 atoms, 196 k-points): 36 s on 4 vCPUs (Intel Xeon)."]}}